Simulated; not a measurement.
{"formula": "Li3Cr2HfS6", "space_group": "C2/m", "property": "Bader charges", "method": {"name": "r²SCAN, with Bader's analysis of the density", "program": "our DFT code", "known_error": "In our tests on over 100 crystals, our DFT code's and VASP's mean charges of an element differed by 0.01 e in the median, and by about 0.3 e at most, in perchlorates, where our DFT code's match a calculation with all the electrons."}, "notes": ["A Bader charge is not an oxidation state: in a salt it's usually smaller, and in an alloy it also counts how the atoms share the space.", "Our own script averages the atoms' charges, and gives any maximum of the density on a bond between two like atoms of a non-metal or metalloid to those atoms.", "Electrons between the atoms, as in an electride, count as an atom's unless the density has a maximum there.", "The values leave out spin–orbit coupling.", "The remaining notes are on the crystal's structure and ground state.", "Without a U, r²SCAN can turn an insulating sulfide or selenide with moments into a metal, as r²SCAN did GaV₄S₈ in our tests, though most such metals had no gap in HSE06 either.", "r²SCAN can give a metal moments that are too large, or that the real one lacks, and can choose the wrong order.", "r²SCAN puts the magnetic metals Cr, Fe and Co too low in energy beside many of their compounds, so this crystal's energy above the hull may be too high."], "values": {"mean_charges_e": {"Li": 0.9, "Cr": 1.35, "Hf": 2.26, "S": -1.28}, "mean_basin_volumes_Å3": {"Li": 3.6, "Cr": 10.3, "Hf": 11.9, "S": 26.4}}, "structure": {"cell": {"a": 6.166, "b": 10.801, "c": 6.38, "beta": 108.37}, "sites": [["Li", "2a", 0, 0, 0], ["Li", "4g", 0, 0.3328, 0], ["Cr", "4h", 0, 0.1676, 0.5], ["Hf", "2d", 0, 0.5, 0.5], ["S", "4i", 0.2405, 0, 0.7354], ["S", "8j", 0.2477, 0.1684, 0.267]], "relaxed_in": "r²SCAN", "starting_structure": "a calculated one from the Alexandria database"}, "ground_state": {"method": "r²SCAN", "program": "our DFT code", "energy_above_hull_meV_per_atom": 33, "magnetic_order": "antiferromagnetic"}, "notes_on_the_results": {"notes": ["The remaining notes are on the crystal's structure and ground state.", "The ground state's Fermi level lies about 0.2 eV above a gap of about 1.5 eV, with 2 electrons between them for every 24 atoms."]}, "run_times": {"this_property": ["Our DFT code, r²SCAN single point with Bader charges (24 atoms, 256 k-points, spin-polarised): 2.9 min on 16 vCPUs (Intel Xeon)."]}}